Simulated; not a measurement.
{"formula": "LaMgNi4", "space_group": "F-43m", "property": "surface energy and work function", "of": {"face": "(1 1 0)", "terminations": ["LaMgNi2, with 2 Ni at 1.25 Å beneath it as cut", "2 Ni, with LaMgNi2 at 1.25 Å beneath it as cut"]}, "method": {"name": "r²SCAN on a slab", "program": "dft", "known_error": "In our r²SCAN tests on four faces of Fe and Ni, work functions were 0.25 to 1.0 eV too low, and Fe's mean surface energy matched measurement; other magnets' are untested."}, "notes": ["The slab was started in the crystal's magnetic order, and no other was tried at the face.", "The surface stress is rough: in our test on one face of a metal, it went from 0.8 to 1.9 N/m with the mesh and the thickness.", "The cut breaks 19.7 La–Ni (2.94 Å), 19.7 Mg–Ni (2.93 Å), 16.9 Ni–Ni (2.46 to 2.54 Å) and 5.6 La–Mg (3.07 Å) bonds per nm², for the two new faces together.", "The slab's two sides differ, so its energy and stress are their means, and any pair of numbers is in the order of the terminations.", "The slab is bare and stoichiometric. A learned potential (PET-OMat) chose its cut and starting positions, from which r²SCAN relaxed it, with its middle held. A reconstruction may have been missed, and no other thickness was tried."], "caution": "The crystal's structure or ground state is in some doubt; see the notes after the results.", "values": {"mean_surface_energy_J_per_m2": 1.56, "work_function_eV": [2.92, 3.93], "mean_tensile_surface_stress_averaged_over_directions_N_per_m": 1.3, "outer_atoms_move_out_from_slab_middle_A": [{"Mg": -0.06, "Ni": -0.3, "La": 0.22}, {"Ni": -0.3}]}, "structure": {"cell": {"a": 7.08}, "sites": [["La", "4a", 0, 0, 0], ["Mg", "4c", 0.25, 0.25, 0.25], ["Ni", "16e", 0.6231, 0.6231, 0.6231]], "relaxed_in": "r²SCAN", "starting_structure": "a calculated one from the Materials Project", "slab": {"atoms": 30, "thickness_A": 12.5, "surface_cell": {"a": 5.01, "b": 7.08, "gamma": 90.0}}}, "ground_state": {"method": "r²SCAN", "program": "dft", "energy_above_hull_meV_per_atom": 0, "magnetic_order": "ferromagnetic", "kind_of_order_is_decided_in_this_method": false}, "notes_on_the_results": {"notes": ["Another cut of this face gives 1.45 J/m².", "The remaining notes are on the crystal's structure and ground state.", "The magnetic order is undecided, since the lowest states are too close to rank with confidence. DFT often gives a metal weak moments that the real one lacks, so this one's may not be real."]}, "run_times": {"this_property": ["The learned potential PET-OMat, first guess at the structure, which DFT may not use (6 atoms): 12 s on 4 vCPUs (AMD EPYC).", "The learned potential PET-OMat, screening and relaxations of candidate slabs, 3 runs (at most 96 atoms): from 58 s (1 face) to 3.4 min (7 faces) on 16 vCPUs, summing to 5.7 min.", "r²SCAN relaxation in a fixed cell, 8 runs (spin-polarised, cell with vacuum): from 71 s (18 atoms, 64 k-points, 4 steps) to 6.2 min (30 atoms, 48 k-points, 8 steps) on 16 vCPUs (AMD EPYC), summing to 28 min.", "r²SCAN single point, 11 runs (spin-polarised): from 46 s (18 atoms, 121 k-points, cell with vacuum) to 8.5 min (36 atoms, 77 k-points, cell with vacuum) on 16 vCPUs (AMD EPYC), summing to 36 min.", "r²SCAN single point (6 atoms, 1,936 k-points, spin-polarised): 3.5 min on 4 vCPUs (AMD EPYC).", "Together these used 19 vCPU-hours.", "These runs were for 8 cuts of its faces together."]}}